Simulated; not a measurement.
{"formula": "C6H15Cl3N3Sc", "space_group": "P2_1/m", "property": "relaxed structure and formation energy", "method": {"name": "r²SCAN+rVV10", "program": "dft", "known_error": "On molecular and organic crystals with hydrogen in our tests, none with a Hubbard U, it put 14 formation energies 0.1 eV per atom below their measured enthalpies, and made volumes 5% too small, on average. Its competing phases and elements may have used any of our builds. Put on one zero, their energies agreed within 0.13 meV per atom in nine of ten, but about one magnetic run in fifty ended in another state."}, "notes": ["A learned potential took the relaxation's first steps, and DFT finished it. No distortion of lower symmetry was looked for, except any that an order of spins or orbitals brings, so the crystal may be unstable against one.", "The hull is built from a list of measured and predicted phases of these elements, in the same method. Most of those were relaxed by a learned potential and then loosely by DFT, which in a few left the potential's cell as it was.", "In our tests the cohesive energies of 22 transition metals missed by 0.4 eV per atom on average, and a compound carries its elements' errors in proportion.", "The formation energy leaves out zero-point energy, which matters with so much hydrogen.", "The cohesive energy is relative to free atoms, and not to free molecules.", "An organic compound can lie far above the hull and still keep, since its bonds change only over high barriers.", "The groups are judged by their atoms' distances, and leave out bonds to metals.", "A label such as N1 counts that element's sites, in the structure's order.", "Our list of phases has no other structure of this formula, so none was compared.", "In a crystal of molecules, the gap in r²SCAN+rVV10 was typically 35 to 45% narrower than by G₀W₀ in our tests."], "values": {"formation_energy_eV_per_atom": -0.483, "energy_above_hull_meV_per_atom": 160, "cohesive_energy_eV_per_atom": 4.19, "band_gap_eV": 4.8, "gap_is_direct": false, "least_direct_gap_eV": 4.83, "density_g_per_cm3": 1.52, "volume_Å3_per_atom": 10.95, "magnetic_order": "none", "covalent_groups_of_non_metals_per_formula_unit": {"C6H15N3": 1}, "dimensions_of_bonding": 0, "is_polar": false, "nearest_neighbours_Å": {"H–C": 1.09, "N–C": 1.46, "N–Sc": 2.33, "Sc–Cl": 2.38}, "neighbours": {"N1 and N2": "3 C at 1.46 to 1.47 Å and 1 Sc at 2.33 to 2.34 Å", "H1, H2, H3, H4, H5, H6, H7, H8 and H9": "1 C at 1.09 to 1.10 Å", "Sc": "3 N (2 at 2.33 and 1 at 2.34 Å) and 3 Cl (2 at 2.38 and 1 at 2.39 Å)", "C1 and C4": "3 H at 1.09 to 1.10 Å and 1 N at 1.46 Å", "C2 and C3": "2 H at 1.09 to 1.10 Å (110° apart) and 2 N at 1.47 Å (N–C–N 104°)", "Cl1 and Cl2": "1 Sc at 2.38 to 2.39 Å"}, "lowest_mixture_of_other_formulas": [{"formula": "Sc(NH3)3Cl3", "space_group": "P-1", "share_of_atoms": 0.571, "formation_energy_eV_per_atom": -1.004, "structure_is_by_analogy": true}, {"formula": "CH4", "space_group": "I-43m", "share_of_atoms": 0.268, "formation_energy_eV_per_atom": -0.258, "structure_is_from": "the Materials Project"}, {"formula": "C", "share_of_atoms": 0.161}], "energy_above_that_mixture_meV_per_atom": 160}, "measured": ["Measured at 150 K: a = 7.568 Å, b = 12.154 Å, c = 7.878 Å and β = 118.51° (Tredget et al., Organometallics, 2005; COD 4061495). The relaxed volume is 3.7% smaller. In the measured cell, the relaxed fractional coordinates put every atom but H within 0.28 Å of its measured place, and every H within 0.46 Å. A measured place of H is often rough, above all where it was found with X-rays, which hardly see H and put it too near the atom that it is bonded to.", "Measured: volume 11.37 Å³/atom (150 K, diffraction)."], "structure": {"cell": {"a": 7.365, "b": 11.963, "c": 7.981, "beta": 119.34}, "sites": [["N", "2e", 0.2187, 0.25, 0.4902], ["N", "4f", 0.4811, 0.1533, 0.7442], ["H", "2e", 0.0876, 0.25, 0.1873], ["H", "2e", 0.7143, 0.25, 0.723], ["H", "2e", 0.7231, 0.25, 0.9518], ["H", "4f", 0.0545, 0.6758, 0.7193], ["H", "4f", 0.2494, 0.076, 0.4956], ["H", "4f", 0.3309, 0.5545, 0.0165], ["H", "4f", 0.3011, 0.5264, 0.2198], ["H", "4f", 0.4414, 0.1493, 0.4597], ["H", "4f", 0.4703, 0.5183, 0.7849], ["Sc", "2e", 0.2346, 0.25, 0.7909], ["C", "2e", 0.0388, 0.25, 0.2969], ["C", "2e", 0.6213, 0.25, 0.7968], ["C", "4f", 0.3491, 0.1496, 0.5347], ["C", "4f", 0.4135, 0.5477, 0.1727], ["Cl", "2e", 0.4572, 0.25, 0.1314], ["Cl", "4f", 0.0149, 0.0904, 0.7132]], "relaxed_in": "r²SCAN+rVV10", "before_relaxation": {"source": "a measured one from the Crystallography Open Database", "space_group": "P2_1/m", "cell": {"a": 7.568, "b": 12.154, "c": 7.878, "beta": 118.51}, "sites": [["N", "2e", 0.1828, 0.25, 0.4854], ["N", "4f", 0.4485, 0.1548, 0.7268], ["H", "2e", 0.0436, 0.25, 0.1917], ["H", "2e", 0.647, 0.25, 0.682], ["H", "2e", 0.691, 0.25, 0.9061], ["H", "4f", 0.0794, 0.6828, 0.7182], ["H", "4f", 0.2243, 0.083, 0.4837], ["H", "4f", 0.3538, 0.557, 0.0559], ["H", "4f", 0.3589, 0.535, 0.2626], ["H", "4f", 0.3821, 0.1547, 0.4421], ["H", "4f", 0.4586, 0.5102, 0.7736], ["Sc", "2e", 0.2243, 0.25, 0.7982], ["C", "2e", 0.0025, 0.25, 0.295], ["C", "2e", 0.5836, 0.25, 0.768], ["C", "4f", 0.3081, 0.1512, 0.5186], ["C", "4f", 0.4427, 0.5508, 0.1986], ["Cl", "2e", 0.4535, 0.25, 0.1358], ["Cl", "4f", 0.0165, 0.0934, 0.7427]]}}, "notes_on_the_results": {"notes": ["The strongest bonds, judged by their lengths, form separate ScC₆N₃H₁₅Cl₃ groups, and the shortest contact between those is H–H at 2.41 Å. Between atoms other than H it is C–Cl at 3.61 Å.", "The formation energy is relative to N₂ molecules, H₂ molecules, hcp Sc (ferromagnetic in r²SCAN+rVV10, unlike the real metal; the moments lower that metal by about 40 meV per Sc atom), graphite and Cl₂ molecules.", "The relaxed crystal is itself among the listed phases, and the Materials Project or the COD lists a sample in its space group.", "No moments survive from a start with parallel spins.", "The band gap is indirect, from a point near k = (0.39, 0, −0.65) to the zone-boundary point k = (0, 0.5, 0.5). The least direct gap lies at the zone-boundary point k = (0.5, 0, 0). Here k is in the reciprocal axes of the conventional cell."]}, "run_times": {"relaxation_and_ground_state": ["The learned potential PET-MAD, first guess at the structure, which DFT may not use (56 atoms): 26 s on 4 vCPUs (AMD EPYC).", "r²SCAN+rVV10 single point (56 atoms, 18 k-points, spin-polarised): 11 s on 16 vCPUs (AMD EPYC).", "r²SCAN+rVV10 relaxation, 2 runs (56 atoms): 14 s (60 k-points, 2 steps) and 52 s (18 k-points, 13 steps) on 16 vCPUs (AMD EPYC).", "r²SCAN+rVV10 single point with band energies, 3 runs (56 atoms, 18 k-points): from 12 s (bands at 30 k-points) to 19 s (bands at 61 k-points) on 16 vCPUs (AMD EPYC), summing to 46 s.", "Together these used 35 vCPU-minutes."]}}